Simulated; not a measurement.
{"formula": "Sr6N2Te3", "space_group": "I4/mmm", "property": "Seebeck coefficient against doping and temperature", "of": {"carriers": "holes"}, "method": {"name": "Boltzmann equation at a constant relaxation time, on r²SCAN's bands with spin–orbit coupling and without rVV10", "program": "The DFT code and BoltzTraP2 26.3.1", "known_error": "In our only tests with gaps over 1 eV in r²SCAN, on three oxides and TiCoSb, whose gaps reach 2.2 eV, it fell short of all 14 measured coefficients, typically by a third. Our checks add no k-points between the lines that a note describes, so a value can occasionally be off by several times what they show, above all where many bands cross near an edge, as in a supercell."}, "notes": ["Each mass is that of one parabolic band with as many holes and the same conductivity or Seebeck coefficient. Those are of the holes alone, and count the undoped crystal's own among them.", "The values without an axis are for grains of all orientations side by side.", "While one sign of carrier conducts, the coefficient depends on how the relaxation time changes with energy, and not on its length. The second set of values has scattering in proportion to the density of states, which in doped crystals missed measurements by more, nearly always falling short, and sometimes had the wrong sign.", "Doping only moves the Fermi level in the static crystal's bands, which is crude at 10²¹ per cm³. Phonon drag and polarons are left out, and whether the crystal can be so doped or so heated isn't calculated.", "The remaining notes are on the crystal's structure and ground state.", "Without spin–orbit coupling, a narrow gap in r²SCAN+rVV10 of a compound of Sb, Te, Hg or Tl can be too wide as well as too narrow."], "caution": "Some of these results are doubtful; see the notes after them.", "structure": {"cell": {"a": 5.017, "c": 26.652}, "sites": [["Sr", "4e", 0, 0, 0.3079], ["Sr", "8g", 0, 0.5, 0.0852], ["N", "4e", 0, 0, 0.3957], ["Te", "2a", 0, 0, 0], ["Te", "4e", 0, 0, 0.179]], "relaxed_in": "r²SCAN+rVV10", "starting_structure": "a calculated one from the Alexandria database"}, "values": {"net_doping_per_cm3": [1e+18, 1e+19, 1e+20, 1e+21], "seebeck_coefficient_microvolt_per_K": {"300 K": [630, 432, 243, 82], "600 K": [728, 530, 334, 154], "900 K": [409, 580, 389, 201]}, "seebeck_coefficient_with_scattering_by_density_of_states_microvolt_per_K": {"300 K": [539, 342, 160, 35], "600 K": [654, 457, 262, 96], "900 K": [-239, 492, 329, 151]}, "seebeck_coefficient_by_axis_microvolt_per_K": {"a": {"300 K": [625, 428, 240, 85], "600 K": [731, 533, 337, 159], "900 K": [395, 584, 394, 206]}, "c": {"300 K": [665, 466, 262, 60], "600 K": [710, 512, 313, 116], "900 K": [547, 545, 350, 153]}}, "conductivity_over_relaxation_time_1e18_per_ohm_m_s": {"300 K": [0.022, 0.22, 2.1, 15], "600 K": [0.015, 0.15, 1.5, 12], "900 K": [0.018, 0.12, 1.2, 10]}, "conductivity_over_relaxation_time_by_axis_1e18_per_ohm_m_s": {"a": {"300 K": [0.029, 0.29, 2.7, 20], "600 K": [0.02, 0.2, 2.0, 16], "900 K": [0.024, 0.16, 1.6, 14]}, "c": {"300 K": [0.0071, 0.072, 0.75, 5.8], "600 K": [0.0052, 0.052, 0.51, 3.9], "900 K": [0.0046, 0.036, 0.35, 2.9]}}, "undoped_seebeck_coefficient_microvolt_per_K": {"600 K": -295, "900 K": -264}, "undoped_seebeck_coefficient_with_scattering_by_density_of_states_microvolt_per_K": {"600 K": -804, "900 K": -591}, "undoped_seebeck_coefficient_by_axis_microvolt_per_K": {"a": {"600 K": -323, "900 K": -283}, "c": {"600 K": 3, "900 K": 21}}, "undoped_conductivity_over_relaxation_time_1e18_per_ohm_m_s": {"600 K": 0.00029, "900 K": 0.016}, "undoped_conductivity_over_relaxation_time_by_axis_1e18_per_ohm_m_s": {"a": {"600 K": 0.00039, "900 K": 0.023}, "c": {"600 K": 7.2e-05, "900 K": 0.0031}}, "undoped_carriers_of_each_sign_per_cm3": {"600 K": 6400000000000000.0, "900 K": 4e+17}, "fermi_level_below_the_valence_band_top_eV": {"300 K": [-0.12, -0.06, 0.0, 0.1], "600 K": [-0.32, -0.2, -0.08, 0.07], "900 K": [-0.52, -0.35, -0.17, 0.02]}, "conductivity_mass_in_electron_masses": {"300 K": [1.3, 1.3, 1.4, 1.9], "600 K": [1.9, 1.9, 1.9, 2.3], "900 K": [2.4, 2.4, 2.4, 2.7]}, "seebeck_mass_in_electron_masses": {"300 K": [2.9, 2.9, 3.0, 2.9], "600 K": [3.1, 3.1, 3.1, 3.2], "900 K": [3.2, 3.2, 3.2, 3.2]}, "highest_power_factor_over_relaxation_time_1e10_W_per_m_K2_s": {"300 K": 15, "600 K": 29, "900 K": 42}, "doping_at_that_power_factor_per_cm3": {"300 K": 3e+20, "600 K": 9e+20, "900 K": 1e+21}, "seebeck_coefficient_at_that_power_factor_microvolt_per_K": {"300 K": 162, "600 K": 165, "900 K": 201}, "gap_of_these_bands_eV": 1.07}, "ground_state": {"method": "r²SCAN+rVV10", "program": "dft", "energy_above_hull_meV_per_atom": 70, "magnetic_order": "none"}, "notes_on_the_results": {"notes": ["The undoped crystal's own electrons and holes change the coefficient by 10 μV/K or more up to 10¹⁸ per cm³ at 900 K, and the second set's often at heavier doping and lower temperature too. Those values hang on the gap, and on giving electrons and holes the same relaxation time. r²SCAN usually makes a gap too narrow. HSE06 gives these bands a gap of 1.59 eV.", "The bands have a gap of 1.07 eV, against a gap of 1.09 eV without spin–orbit coupling.", "The sums count the calculated bands' states within 1.2 eV of the band edges, with BoltzTraP2's limit on the Fermi function's argument (fd._FD_XMAX) set to 60. For the second set, our script finds the mean squared velocity at each energy in bins of 0.005 meV, on up to eight randomly shifted k-meshes.", "BoltzTraP2 interpolated the bands from 318 k-points that symmetry leaves distinct, and misses further points near the edges by about 1 meV. The crystal's lattice planes lie up to 13.3 Å apart, so each k-point near a band edge was put on a line of 16 across the zone, at right angles to those planes. As a check, the sums were repeated with lines of half as many, and with a Fourier series that is smoother from one line to the next, each time with other random shifts. That changes the given tables of Seebeck coefficients and conductivities by 3% or less, with a coefficient's size taken as at least 86 μV/K and at most 500.", "The undoped values hang on the gap, and the coefficient above all on the assumption that electrons and holes have the same relaxation time. At 600 K they hold only for a perfect crystal, since a real one's defects can outnumber so few carriers. At 300 K so few carriers cross the gap that they aren't given.", "The highest power factor is sought among the dopings of 10¹⁷ to 10²¹ per cm³ that give the coefficient the carriers' own sign, and leave the Fermi level within 0.5 eV of the gap. At 900 K it is still rising at one of those limits.", "The remaining notes are on the crystal's structure and ground state.", "The crystal lies 70 meV per atom above another structure of this formula, one built by analogy with a form of Ca₆N₂Te₃, in space group R-3c."]}, "run_times": {"this_property": ["r²SCAN single point, 2 runs (11 atoms): 7 s (25 k-points) and 11 s (128 k-points) on 4 vCPUs (AMD EPYC).", "r²SCAN single point with band energies, 2 runs (11 atoms, 25 k-points): 9 s (bands at 10 k-points) and 10 s (bands at 31 k-points) on 4 vCPUs (AMD EPYC).", "r²SCAN+SOC single point with band energies, 3 runs (11 atoms, 25 k-points): from 6 s (bands at 17 k-points) to 29 s (bands at 75 k-points) on 16 vCPUs (AMD EPYC), summing to 47 s.", "r²SCAN+SOC single point with band energies (11 atoms, 25 k-points, bands at 239 k-points): 73 s on 16 vCPUs (Intel Xeon).", "BoltzTraP2, band interpolation and Boltzmann transport, 3 runs (11 atoms, 10 bands): from 7 s (175 irreducible k-points) to 12 s (318 irreducible k-points) on 4 vCPUs (AMD EPYC), summing to 29 s.", "Together these used 36 vCPU-minutes."]}}